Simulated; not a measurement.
{"formula": "GeOF2", "space_group": "P2_1", "property": "orbital make-up of the electronic states", "method": {"name": "r²SCAN+rVV10, with Löwdin's projections of the states", "program": "our DFT code", "known_error": "In our tests on 61 crystals, our DFT code and VASP agreed within 0.05 eV on a centre and 1 point on a share nine times in ten, but another choice of orbitals often changes a share by 10 to 60% of itself, and typically moves a centre by 0.1 eV, or by 0.3 for an early metal's d and 0.7 for a metal's p."}, "notes": ["Our DFT code projects the states on free atoms' orbitals, made orthogonal by Löwdin's method, and our own script averages over energy, so counts and shares are approximate.", "A shell's centre is the mean energy of the middle 80% of its filled states, over all its element's atoms, and its marks are the means around their 10% and 90% points. Its count includes its share of the bonds, so a formally empty shell has one too.", "What a shell has below the lowest energy that is counted, as in the 2s bands of N, O and F, is left out, so its count can be short.", "Energies are from the valence-band top, and states are counted down to −12 eV, or −17 for Ge 4s. A shell may have gaps between its marks, so its centre is a mean and needn't be a level. Weight in a distant band can pull a mark far out, and the centre too.", "The shares of the highest filled and the lowest empty state are means over any states that are degenerate with them. Those within 0.3 eV can differ, since a flatter band nearby can outweigh that state.", "The rest of the states lies in shells that aren't named, such as most elements' outer s, or in no orbital, as between the atoms.", "The remaining notes are on the crystal's structure and ground state.", "The gap of a halide in r²SCAN+rVV10 is typically 25 to 35% too narrow, by our tests."], "caution": "The crystal's structure or ground state is in some doubt; see the notes after the results.", "values": {"filled_shells": {"Ge 4s": {"electrons_per_atom": 0.5, "centre_eV": -6.79, "lower_mark_eV": -7.8, "upper_mark_eV": -4.9}, "Ge 4p": {"electrons_per_atom": 0.8, "centre_eV": -3.58, "lower_mark_eV": -5.1, "upper_mark_eV": -1.6}, "O 2p": {"electrons_per_atom": 5.0, "centre_eV": -1.6, "lower_mark_eV": -5.7, "upper_mark_eV": -0.1}, "F 2p": {"electrons_per_atom": 5.5, "centre_eV": -2.26, "lower_mark_eV": -4.4, "upper_mark_eV": -1.0}}, "shares_within_0.3_eV_of_the_valence_band_top_percent": {"O 2p": 83, "F 2p": 14, "Ge 4p": 1, "the rest": 1}, "shares_within_0.3_eV_of_the_conduction_band_bottom_percent": {"Ge 4s": 59, "F 2p": 13, "O 2p": 8, "Ge 4p": 3, "the rest": 17}, "shares_of_the_highest_filled_state_percent": {"O 2p": 88, "F 2p": 10, "the rest": 1}, "shares_of_the_lowest_empty_state_percent": {"Ge 4s": 62, "F 2p": 12, "O 2p": 8, "the rest": 17}}, "structure": {"cell": {"a": 4.699, "b": 8.28, "c": 5.502, "beta": 90.13}, "sites": [["Ge", "2a", 0.0071, 0, 0.3338], ["Ge", "2a", 0.3201, 0.7418, 0.0145], ["O", "2a", 0.1832, 0.8198, 0.2812], ["O", "2a", 0.196, 0.5566, 0.917], ["F", "2a", 0.218, 0.4805, 0.4276], ["F", "2a", 0.2521, 0.1437, 0.4083], ["F", "2a", 0.3261, 0.215, 0.9276], ["F", "2a", 0.2848, 0.8818, 0.7886]], "relaxed_in": "r²SCAN+rVV10", "starting_structure": "a calculated one from the Open Quantum Materials Database"}, "ground_state": {"method": "r²SCAN+rVV10", "program": "our DFT code", "energy_above_hull_meV_per_atom": 57, "magnetic_order": "none"}, "notes_on_the_results": {"notes": ["The remaining notes are on the crystal's structure and ground state.", "The crystal's relaxation moved far from the starting structure.", "Another structure of this formula, one from our own calculations in space group P2_1/c, whose strongest bonds, judged by their lengths, form layers, lies 47 meV per atom below the crystal."]}, "run_times": {"this_property": ["Our DFT code, r²SCAN+rVV10 single point with density of states (16 atoms, 90 k-points, 840-point k-mesh for the density of states): 43 s on 16 vCPUs (AMD EPYC)."]}}